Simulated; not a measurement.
{"formula": "YAlSe3", "space_group": "Cmc2_1", "property": "band gap", "method": {"name": "HSE06, without phonons or spin–orbit coupling, but for the values that name the coupling", "program": "dft", "known_error": "In our tests on 150 semiconductors to which it gave 1 to 4 eV, HSE06 missed the measured gap by 0.3 eV on average, and was up to about 1 eV too narrow in ionic ones."}, "notes": ["The change that spin–orbit coupling makes to the gap is from HSE06 made self-consistent with it.", "In our tests on 16 gaps under 4 eV, HSE06 with the coupling was 0.2 eV narrower than measured on average, and it can be 1 eV narrower in an ionic crystal.", "Coordinates of k are in the reciprocal axes of the conventional cell."], "values": {"band_gap_eV": 2.68, "gap_type": "indirect", "valence_top_at": "Γ", "conduction_bottom_at": "zone-boundary point k = (0, 1, 0)", "least_direct_gap_eV": 2.74, "least_direct_gap_at": "Γ", "band_gap_with_spin_orbit_eV": 2.55, "least_direct_gap_with_spin_orbit_eV": 2.6}, "structure": {"cell": {"a": 3.997, "b": 20.787, "c": 6.602}, "sites": [["Y", "4a", 0, 0.1655, 0], ["Al", "4a", 0, 0.3886, 0.0721], ["Se", "4a", 0, 0.061, 0.7125], ["Se", "4a", 0, 0.283, 0.231], ["Se", "4a", 0, 0.3963, 0.718]], "relaxed_in": "r²SCAN+rVV10", "starting_structure": "a calculated one from the Alexandria database"}, "ground_state": {"method": "r²SCAN+rVV10", "program": "dft", "energy_above_hull_meV_per_atom": 24, "band_gap_eV": 2.23, "magnetic_order": "none"}, "notes_on_the_results": {"notes": ["The remaining notes are on the crystal's structure and ground state.", "The crystal's relaxation began in space group Cm with 10 atoms in the primitive cell, and ended within 0.03 Å of the higher symmetry of space group Cmc2_1."]}, "run_times": {"this_property": ["HSE06 single point with band energies, 2 runs (10 atoms): 21 s (25 k-points, bands at 5 k-points) and 28 s (36 k-points, bands at 3 k-points) on 16 vCPUs (AMD EPYC).", "r²SCAN+SOC single point with band energies (10 atoms, 25 k-points, with a search for the band edges over many further k-points): 14 s on 16 vCPUs (AMD EPYC).", "HSE06+SOC single point with band energies (10 atoms, 25 k-points, bands at 1 k-point): 1.7 min on 16 vCPUs (AMD EPYC).", "r²SCAN single point, 2 runs (10 atoms): 9 s (36 k-points) and 22 s (144 k-points) on 4 vCPUs (AMD EPYC).", "r²SCAN single point with band energies (10 atoms, 36 k-points, bands at 88 k-points): 9 s on 16 vCPUs (AMD EPYC).", "r²SCAN single point with band energies (10 atoms, 36 k-points, bands at 12 k-points): 12 s on 4 vCPUs (AMD EPYC).", "Together these used 50 vCPU-minutes."]}}